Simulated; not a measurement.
{"formula": "Y2HfIr4Ge3", "space_group": "P-4m2", "property": "Bader charges", "method": {"name": "r²SCAN, with Bader's analysis of the density", "program": "our DFT code", "known_error": "In our tests on over 100 crystals, our DFT code's and VASP's mean charges of an element differed by 0.01 e in the median, and by about 0.3 e at most, in perchlorates, where our DFT code's match a calculation with all the electrons."}, "notes": ["Sites are numbered by element in the order of the structure's list, and are given only where an element's atoms differ by 0.05 e or more.", "A Bader charge is not an oxidation state: in a salt it's usually smaller, and in an alloy it also counts how the atoms share the space.", "Our own script averages the atoms' charges, and gives any maximum of the density on a bond between two like atoms of a non-metal or metalloid to those atoms.", "Electrons between the atoms, as in an electride, count as an atom's unless the density has a maximum there.", "The values leave out spin–orbit coupling."], "structure": {"cell": {"a": 4.104, "c": 10.932}, "sites": [["Y", "2g", 0, 0.5, 0.2697], ["Hf", "1a", 0, 0, 0], ["Ir", "1c", 0.5, 0.5, 0.5], ["Ir", "1d", 0, 0, 0.5], ["Ir", "2g", 0, 0.5, 0.8497], ["Ge", "1b", 0.5, 0.5, 0], ["Ge", "2g", 0, 0.5, 0.6268]], "relaxed_in": "r²SCAN", "starting_structure": "a calculated one from the Alexandria database"}, "values": {"mean_charges_e": {"Y": 1.82, "Hf": 1.62, "Ir": -1.37, "Ge": 0.07}, "charges_of_unlike_sites_e": {"Ir1": -0.92, "Ir2": -0.96, "Ir3": -1.79, "Ge1": -0.15, "Ge2": 0.18}, "mean_basin_volumes_Å3": {"Y": 15.1, "Hf": 13.8, "Ir": 23.4, "Ge": 15.5}}, "ground_state": {"method": "r²SCAN", "program": "our DFT code", "energy_above_hull_meV_per_atom": 54, "magnetic_order": "none"}, "run_times": {"this_property": ["Our DFT code, r²SCAN single point with Bader charges (10 atoms, 486 k-points): 68 s on 4 vCPUs (Intel Xeon)."]}}